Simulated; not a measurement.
{"formula": "Ba2IrBiN", "space_group": "P4/mmm", "property": "Mössbauer parameters", "of": {"nucleus": "193Ir"}, "method": {"name": "r²SCAN+rVV10", "program": "dft", "known_error": "These runs use's own PAW data, which differ from the ground state's."}, "notes": ["Spin–orbit coupling is left out, which can move the gradients at and beside Ir and Bi. In our tests it moved some heavy elements' by next to nothing, and Bi's in Bi₂Se₃ by over half."], "structure": {"cell": {"a": 6.117, "c": 3.716}, "sites": [["Ba", "2e", 0, 0.5, 0.5], ["Ir", "1a", 0, 0, 0], ["Bi", "1c", 0.5, 0.5, 0], ["N", "1b", 0, 0, 0.5]], "relaxed_in": "r²SCAN+rVV10", "starting_structure": "a calculated one from the Alexandria database"}, "values": {"sites": {"Ir": {"isomer_shift_mm_per_s": 2.01, "quadrupole_splitting_mm_per_s": -9.7, "Vzz_1e21_V_per_m2": -62.9, "asymmetry": 0, "Vzz_axis": "along c (towards a neighbouring N)"}}}, "ground_state": {"method": "r²SCAN+rVV10", "program": "dft", "energy_above_hull_meV_per_atom": 60, "magnetic_order": "none"}, "notes_on_the_results": {"notes": ["The parameters are for atoms at rest. Velocities are for the γ ray of 73 keV. The splitting has the sign of eQVzz, for the ground level's tabulated quadrupole moment Q of +751 mb (Stone, IAEA, INDC(NDS)-0833, 2021).", "By Löwdin's projections in the DFT code, Ir's d orbitals hold 7.74 electrons, and dxy + dx²−y² − (dxz + dyz)/2 − dz² is +1.07, with z along the axis of Vzz. These counts move charge from anions to cations, so they compare only between sites with like neighbours, and to about 0.03 electron. A positive imbalance makes Vzz more positive, but uneven p orbitals, which aren't counted, often outweigh it.", "The isomer shift is against Ir metal, from the density at the nucleus by a straight line that is fitted to the measured shifts of 7 sites. So few sites make the known error itself unsure, and five of them are complex ions, which we calculated in salts of our own choice."]}, "run_times": {"this_property": ["r²SCAN+rVV10 single point with electric field gradients (5 atoms, 2,816 k-points): 46 s on 4 vCPUs (Intel Xeon).", "r²SCAN+rVV10 single point with electric field gradients on a coarser k-mesh as a check (5 atoms, 1,408 k-points): 36 s on 4 vCPUs (Intel Xeon).", "r²SCAN+rVV10 single point (5 atoms, 576 k-points): 15 s on 4 vCPUs (AMD EPYC).", "Together these used 6.5 vCPU-minutes."]}}